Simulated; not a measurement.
{"formula": "MgZn2In", "space_group": "Amm2", "property": "electric field gradients and quadrupole couplings", "method": {"name": "r²SCAN", "program": "dft", "known_error": "In our tests on 74 crystals, 83 quadrupole couplings of various elements lay typically 10% from the measured ones, and within 25% four times in five, though small ones can be far off."}, "notes": ["The gradients are for atoms at rest. Vzz is the tensor's principal value of largest size. A coupling is the size of eQVzz/h, for the isotope's tabulated quadrupole moment Q (Stone, IAEA, INDC(NDS)-0833, 2021). A site's number counts its element's sites in the structure's order.", "Spin–orbit coupling is left out, which can move the gradients at and beside In. In our tests it moved some heavy elements' by next to nothing, and Bi's in Bi₂Se₃ by over half."], "caution": "Some of these results are doubtful; see the notes after them.", "structure": {"cell": {"a": 4.256, "b": 3.504, "c": 10.16}, "sites": [["Mg", "2a", 0, 0, 0], ["Zn", "2a", 0, 0, 0.2747], ["Zn", "2b", 0.5, 0, 0.4117], ["In", "2b", 0.5, 0, 0.6824]], "relaxed_in": "r²SCAN", "starting_structure": "a calculated one from the Alexandria database"}, "values": {"sites": {"Mg": {"Vzz_1e21_V_per_m2": -0.59, "asymmetry": 0.11, "isotope": "25Mg", "quadrupole_coupling_size_MHz": 2.84, "highest_NQR_line_MHz": 0.849}, "Zn1": {"Vzz_1e21_V_per_m2": 5.27, "asymmetry": 0.25, "isotope": "67Zn", "quadrupole_coupling_size_MHz": 15.5, "highest_NQR_line_MHz": 4.61}, "Zn2": {"Vzz_1e21_V_per_m2": 4.64, "asymmetry": 0.78, "isotope": "67Zn", "quadrupole_coupling_size_MHz": 13.7, "highest_NQR_line_MHz": 3.76}, "In": {"Vzz_1e21_V_per_m2": 6.67, "asymmetry": 0.35, "Vzz_axis": "along b", "isotope": "115In", "quadrupole_coupling_size_MHz": 125, "highest_NQR_line_MHz": 20.5}}}, "ground_state": {"method": "r²SCAN", "program": "dft", "energy_above_hull_meV_per_atom": 99, "magnetic_order": "none"}, "notes_on_the_results": {"notes": ["By Löwdin's projections, In's p orbital along the axis of Vzz holds 0.84 electrons, and the two across it 1.12 each on average. These counts move charge from anions to cations, so they compare only between sites with like neighbours, and to about 0.03 electron. In our tests such counts followed large changes of a gradient, but not always those of about 10%.", "At Mg, Zn1 and Zn2, a coarser mesh of k-points may change the gradient by up to a quarter, or by 0.04 × 10²¹ V/m² where it is small."]}, "run_times": {"this_property": ["r²SCAN single point with electric field gradients, 2 runs (4 atoms): 27 s (4,992 k-points) and 55 s (13,068 k-points) on 16 vCPUs (Intel Xeon).", "r²SCAN single point (4 atoms, 3,000 k-points): 85 s on 4 vCPUs (Intel Xeon).", "Together these used 28 vCPU-minutes."]}}